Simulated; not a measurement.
{"formula": "CdS", "space_group": "P6_3mc", "property": "point defect", "of": {"defect": "S vacancy", "site": ["S", "2b", "1/3", "2/3", 0.2917]}, "method": {"name": "DD-RSH-CAM supercell at one k-point, with the atoms held where r²SCAN+rVV10 left them after a search in PBEsol, and corrected for its size", "program": "VASP 6.6.1, with our DFT code for the band gap and the permittivities, and pydefect 0.10.1 for the correction", "known_error": "Seven anion vacancies' levels were 0.2 eV from measured ones on average."}, "notes": ["Charges from +2 to 0 were calculated, in a supercell of 84 atoms whose images lie 11.0 Å apart. There, at one mean-value k-point, away from Γ, VASP relaxed nine defect structures with PBEsol, and then, with r²SCAN+rVV10, the best at each charge that the defect held. A relaxation stops, often at its first step in the second functional, once it is predicted to gain under 4 meV more in the first or 8 meV in the second, and that gain is counted. One that runs out of steps may have up to 50 meV left. The size correction (after Kumagai and Oba) uses a static permittivity of 8.8 to 8.9 by axis. Of three sites it is on the one that is lowest at a charge of +2, by 0.06 and 0.09 eV in PBEsol. Its other charges were started only there, and on another site its levels may differ.", "The remaining notes are on the crystal's structure and ground state.", "A crystal with this formula and space group has been made, but this one began from another, predicted structure, and needn't have the same arrangement of atoms.", "The gap in r²SCAN+rVV10 is typically 20 to 30% too narrow, by our tests."], "caution": "Some of these results are doubtful; see the notes after them.", "values": {"host_band_gap_eV": 2.75, "stable_charges": null, "transition_levels": [{"charges": "+2/0", "above_valence_band_eV": null, "below_conduction_band_eV": null}]}, "structure": {"cell": {"a": 4.139, "c": 20.245}, "sites": [["Cd", "2a", 0, 0, 0], ["Cd", "2b", "1/3", "2/3", 0.1665], ["Cd", "2b", "1/3", "2/3", 0.8332], ["S", "2a", 0, 0, 0.1252], ["S", "2b", "1/3", "2/3", 0.2917], ["S", "2b", "1/3", "2/3", 0.9584]], "relaxed_in": "r²SCAN+rVV10", "starting_structure": "a calculated one from the Alexandria database"}, "ground_state": {"method": "r²SCAN+rVV10", "program": "our DFT code", "energy_above_hull_meV_per_atom": 0, "magnetic_order": "none"}, "notes_on_the_results": {"notes": ["VASP then ran DD-RSH-CAM on two of the defect's structures and on the perfect cell, with the atoms held. Those are the states that were stable in r²SCAN or might become so, and the hybrid hasn't tested any other charge. The valence-band top is the perfect cell's highest level, moved by r²SCAN's step from its k-point to the true top, and the gap of 2.8 eV is DD-RSH-CAM's by our DFT code. DD-RSH-CAM's share of exact exchange falls from 100% at short range to 18% at long range, which is the inverse of the crystal's electronic permittivity, and is half way between at 0.4 Å.", "As the Fermi level rises through the gap, the defect's charge seems to go from +2 to 0. (+2/0) isn't settled: at a charge of +1, the search for a trapped electron found only one that has at most a quarter of its orbital on any one atom, and whose depth this method can't give. Such a carrier can still be a small polaron that one atom shares with its neighbours. By r²SCAN or r²SCAN+rVV10, with the self-interaction taken out, most that we examined had over two thirds of their orbital on seven atoms. Whatever that state's energy, the charges +2 and 0 cross 1.74 eV above the valence-band top and 1.01 eV below the conduction-band bottom. The charge of 0 may not be stable at all, since the state at a charge of +1 may lie lower. No negative state was found to be stable in the gap.", "Counting from the valence-band top, the study from r²SCAN+rVV10's energies, in HSE06's gap of 2.2 eV, has (+2/0) unsettled at 1.08 eV. Not all of that study's levels are settled.", "At a charge of +2, its 4 nearest Cd (at first 2.53 Å away) move about 0.65 Å outwards. At a charge of 0, its 4 nearest Cd (at first 2.53 Å away) move by up to 0.5 Å outwards and 0.6 Å inwards.", "No run was made at a negative charge, since the search stops where PBEsol shows no level of the defect's own for more electrons, so such a state isn't ruled out."]}, "run_times": {"this_property": ["Our DFT code, r²SCAN DFPT permittivity and Born charges with their ground state (12 atoms, 98 k-points, 200-point k-mesh for the density and further k-points of its own for the field's response): 51 s on 16 vCPUs (AMD EPYC).", "Our DFT code, RPA@r²SCAN dielectric matrix at one q-point with its ground state (12 atoms, 4 k-points, 1,253 empty bands, 150 eV screening cutoff): 26 s on 16 vCPUs (AMD EPYC).", "Our DFT code, DD-RSH-CAM single point (12 atoms, 72 k-points): 78 s on 16 vCPUs (AMD EPYC).", "Our DFT code, r²SCAN single point, 2 runs (12 atoms): 14 s (72 k-points) and 17 s (162 k-points) on 4 vCPUs (Intel Xeon).", "Our DFT code, r²SCAN single point with band energies, 2 runs (12 atoms, 72 k-points): 14 s (bands at 3 k-points) and 25 s (bands at 32 k-points) on 4 vCPUs (Intel Xeon).", "Our DFT code, HSE06 single point (12 atoms, 72 k-points): 48 s on 16 vCPUs (AMD EPYC).", "Our DFT code, r²SCAN single point with band energies (12 atoms, 98 k-points, bands at 4 k-points): 17 s on 4 vCPUs (AMD EPYC).", "Our DFT code, r²SCAN DFPT Γ-point phonons, permittivity and Born charges with their ground state (12 atoms, 98 k-points, 200-point k-mesh for the density and further k-points of its own for the field's response): 59 s on 16 vCPUs (AMD EPYC).", "pydefect, finite-size charge corrections, 15 runs: 2 to 8 s each on 4 vCPUs (AMD EPYC), summing to 51 s.", "Its runs, timed or not, include those on the perfect crystal, and the semilocal search for the defect's structures."]}}